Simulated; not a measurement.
{"formula": "BaSr4S5", "space_group": "Immm", "property": "Seebeck coefficient against doping and temperature", "of": {"carriers": "electrons"}, "method": {"name": "Boltzmann equation at a constant relaxation time, on HSE06's bands with spin–orbit coupling, as our own script fitted them to its levels and r²SCAN's", "program": "The DFT code and BoltzTraP2 26.3.1", "known_error": "In our only tests with gaps over 1 eV in r²SCAN, on three oxides and TiCoSb, whose gaps reach 2.2 eV, it fell short of all 14 measured coefficients, typically by a third. Our checks add no k-points between the lines that a note describes, so a value can occasionally be off by several times what they show, above all where many bands cross near an edge, as in a supercell."}, "notes": ["Each mass is that of one parabolic band with as many electrons and the same conductivity or Seebeck coefficient.", "The values without an axis are for grains of all orientations side by side.", "While one sign of carrier conducts, the coefficient depends on how the relaxation time changes with energy, and not on its length. The second set of values has scattering in proportion to the density of states, which in doped crystals missed measurements by more, nearly always falling short, and sometimes had the wrong sign.", "The highest power factor is sought among the dopings of 10¹⁷ to 10²¹ per cm³ that give the coefficient the carriers' own sign, and leave the Fermi level within 0.5 eV of the gap.", "Doping only moves the Fermi level in the static crystal's bands, which is crude at 10²¹ per cm³. Phonon drag and polarons are left out, and whether the crystal can be so doped or so heated isn't calculated.", "The remaining notes are on the crystal's structure and ground state.", "The gap in r²SCAN+rVV10 is typically 20 to 30% too narrow, by our tests."], "values": {"net_doping_per_cm3": [1e+18, 1e+19, 1e+20, 1e+21], "seebeck_coefficient_microvolt_per_K": {"300 K": [-496, -300, -122, -32], "600 K": [-583, -386, -196, -62], "900 K": [-637, -439, -246, -88]}, "seebeck_coefficient_with_scattering_by_density_of_states_microvolt_per_K": {"300 K": [-455, -261, -97, -18], "600 K": [-543, -346, -159, -37], "900 K": [-592, -394, -202, -57]}, "seebeck_coefficient_by_axis_microvolt_per_K": {"a": {"300 K": [-501, -305, -126, -31], "600 K": [-586, -388, -197, -61], "900 K": [-636, -438, -244, -89]}, "b": {"300 K": [-500, -304, -125, -32], "600 K": [-585, -387, -196, -63], "900 K": [-637, -439, -246, -90]}, "c": {"300 K": [-487, -290, -113, -34], "600 K": [-579, -382, -196, -63], "900 K": [-637, -440, -248, -86]}}, "conductivity_over_relaxation_time_1e18_per_ohm_m_s": {"300 K": [0.064, 0.63, 6.1, 57], "600 K": [0.061, 0.61, 6.0, 56], "900 K": [0.059, 0.59, 5.9, 56]}, "conductivity_over_relaxation_time_by_axis_1e18_per_ohm_m_s": {"a": {"300 K": [0.067, 0.67, 6.7, 60], "600 K": [0.066, 0.66, 6.6, 60], "900 K": [0.065, 0.64, 6.4, 59]}, "b": {"300 K": [0.068, 0.68, 6.7, 62], "600 K": [0.067, 0.67, 6.6, 62], "900 K": [0.065, 0.65, 6.5, 61]}, "c": {"300 K": [0.055, 0.55, 4.9, 49], "600 K": [0.049, 0.49, 4.7, 48], "900 K": [0.048, 0.48, 4.7, 47]}}, "fermi_level_above_the_conduction_band_bottom_eV": {"300 K": [-0.08, -0.02, 0.06, 0.34], "600 K": [-0.22, -0.1, 0.04, 0.34], "900 K": [-0.38, -0.2, -0.01, 0.33]}, "conductivity_mass_in_electron_masses": {"300 K": [0.44, 0.45, 0.46, 0.5], "600 K": [0.46, 0.47, 0.47, 0.5], "900 K": [0.48, 0.48, 0.48, 0.51]}, "seebeck_mass_in_electron_masses": {"300 K": [1.0, 1.0, 0.99, 1.1], "600 K": [1.0, 1.0, 1.0, 1.1], "900 K": [1.0, 1.0, 1.0, 1.0]}, "highest_power_factor_over_relaxation_time_1e10_W_per_m_K2_s": {"300 K": 9.3, "600 K": 25, "900 K": 47}, "doping_at_that_power_factor_per_cm3": {"300 K": 7e+19, "600 K": 3e+20, "900 K": 5e+20}, "seebeck_coefficient_at_that_power_factor_microvolt_per_K": {"300 K": -146, "600 K": -122, "900 K": -128}, "gap_of_these_bands_eV": 3.29}, "structure": {"cell": {"a": 4.301, "b": 6.108, "c": 21.57}, "sites": [["Ba", "2a", 0, 0, 0], ["Sr", "4i", 0, 0, 0.2023], ["Sr", "4i", 0, 0, 0.3983], ["S", "2d", 0.5, 0, 0.5], ["S", "4j", 0.5, 0, 0.106], ["S", "4j", 0.5, 0, 0.3007]], "relaxed_in": "r²SCAN+rVV10", "starting_structure": "a calculated one from the Alexandria database"}, "ground_state": {"method": "r²SCAN+rVV10", "program": "dft", "energy_above_hull_meV_per_atom": 14, "magnetic_order": "none"}, "notes_on_the_results": {"notes": ["The bands are r²SCAN's, corrected by a fit to HSE06's own levels at 53 k-points. Near the edges the fit misses a point that is left out of it by about 2 meV, on average.", "The bands have a gap of 3.29 eV, against a gap of 2.74 eV in r²SCAN with spin–orbit coupling.", "Within 0.3 eV of their bottom, the conduction bands have minima at the zone-boundary point k = (0.5, 0, 0.5) (2 valleys), at the zone-boundary point k = (0, 0, 1) (one valley) and at a point near k = (0.43, 0, 0) (2 valleys, 0.16 eV higher). Here k is in the reciprocal axes of the conventional cell. Valleys with a barrier of under 15 meV between them count as one. Where two bands cross, the interpolation can make the crossing look like a valley.", "The sums count the calculated bands' states within 1.2 eV of the band edges, with BoltzTraP2's limit on the Fermi function's argument (fd._FD_XMAX) set to 60. For the second set, our script finds the mean squared velocity at each energy in bins of 0.005 meV, on up to eight randomly shifted k-meshes.", "BoltzTraP2 interpolated the bands from 384 k-points that symmetry leaves distinct, and misses further points near the edges by about 1 meV. The crystal's lattice planes lie up to 10.8 Å apart, so each k-point near a band edge was put on a line of 16 across the zone, at right angles to those planes. As a check, the sums were repeated with lines of half as many, and with a Fourier series that is smoother from one line to the next, each time with other random shifts. That changes the given tables of Seebeck coefficients and conductivities by 2% or less, with a coefficient's size taken as at least 86 μV/K and at most 500."]}, "run_times": {"this_property": ["r²SCAN single point, 2 runs (10 atoms): 11 s (36 k-points) and 14 s (200 k-points) on 4 vCPUs (AMD EPYC).", "r²SCAN single point with band energies, 2 runs (10 atoms, 36 k-points): 10 s (bands at 13 k-points) and 21 s (bands at 60 k-points) on 4 vCPUs (AMD EPYC).", "r²SCAN+SOC single point with band energies, 4 runs (10 atoms, 36 k-points): from 7 s (bands at 6 k-points) to 19 s (bands at 114 k-points) on 16 vCPUs (AMD EPYC), summing to 56 s.", "Gaussian-process model of a hybrid's correction to the bands, 3 runs: 1 to 3 s each on 4 vCPUs, summing to 6 s.", "HSE06+SOC single point with band energies, 2 runs (10 atoms, 15 k-points, light settings): 71 s (bands at 20 k-points) and 2.7 min (bands at 27 k-points) on 16 vCPUs.", "r²SCAN+SOC single point with band energies, 2 runs (10 atoms, 36 k-points, bands at 119 k-points): 58 s each on 16 vCPUs (Intel Xeon).", "BoltzTraP2, band interpolation and Boltzmann transport, 3 runs (10 atoms, 15 bands): from 18 s to 25 s (both of those: 384 irreducible k-points) on 4 vCPUs (AMD EPYC), summing to 61 s.", "BoltzTraP2, band interpolation and search for valleys (10 atoms, 15 bands, 152 irreducible k-points): 5 s on 4 vCPUs (AMD EPYC).", "Together these used 1.9 vCPU-hours."]}}